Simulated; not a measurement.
{"formula": "Ti2Fe2RuIrAl2", "space_group": "P-4m2", "property": "Mössbauer parameters", "of": {"nucleus": "193Ir"}, "method": {"name": "r²SCAN", "program": "dft", "known_error": "These runs use the DFT code's usual PAW data, as the ground state did."}, "notes": ["The hyperfine field rests on the calculated magnetic order, leaves out its orbital and dipolar parts, which can be as large, and isn't given as a value. It has hardly been tested at this nucleus, and may be several times off.", "Spin–orbit coupling is left out, which can move the gradients at and beside Ir. In our tests it moved some heavy elements' by next to nothing, and Bi's in Bi₂Se₃ by over half.", "The gradients are those of the magnetic state, whose order, uneven filling of the orbitals or slight distortion can give a site a gradient or an asymmetry that the structure's symmetry forbids.", "The remaining notes are on the crystal's structure and ground state.", "r²SCAN puts the magnetic metals Cr, Fe and Co too low in energy beside many of their compounds, so one that has been made can seem unstable, most of all where that element is among its competing phases.", "r²SCAN can give a metal moments that are too large, or that the real one lacks, and can choose the wrong order."], "caution": "The crystal's structure or ground state is in some doubt; see the notes after the results.", "values": {"sites": {"Ir": {"isomer_shift_mm_per_s": 0.95, "quadrupole_splitting_mm_per_s": -0.59, "Vzz_1e21_V_per_m2": -3.78, "asymmetry": 0.29, "Vzz_axis": "along c", "contact_hyperfine_field_T": null}}}, "structure": {"cell": {"a": 4.216, "c": 5.952}, "sites": [["Ti", "2g", 0, 0.5, 0.2416], ["Fe", "1a", 0, 0, 0], ["Fe", "1c", 0.5, 0.5, 0.5], ["Ru", "1b", 0.5, 0.5, 0], ["Ir", "1d", 0, 0, 0.5], ["Al", "2g", 0, 0.5, 0.7537]], "relaxed_in": "r²SCAN", "starting_structure": "a calculated one from the Open Quantum Materials Database"}, "ground_state": {"method": "r²SCAN", "program": "dft", "energy_above_hull_meV_per_atom": 37, "magnetic_order": "ferrimagnetic"}, "notes_on_the_results": {"notes": ["The parameters are for atoms at rest. Velocities are for the γ ray of 73 keV. The splitting has the sign of eQVzz, for the ground level's tabulated quadrupole moment Q of +751 mb (Stone, IAEA, INDC(NDS)-0833, 2021).", "At Ir the calculation gives a contact hyperfine field of +2.0 T, counted as positive along the crystal's net spin moment.", "The isomer shift is against Ir metal, from the density at the nucleus by a straight line that is fitted to the measured shifts of 7 sites. So few sites make the known error itself unsure, and five of them are complex ions, which we calculated in salts of our own choice.", "The remaining notes are on the crystal's structure and ground state.", "In its magnetic order, a distortion strains the crystal by up to 0.3% and shifts atoms by up to 0.04 Å, which is averaged out in the structure that is given."]}, "run_times": {"this_property": ["r²SCAN single point with electric field gradients (32 atoms, 245 k-points, spin-polarised): 4.5 min on 16 vCPUs (Intel Xeon).", "r²SCAN single point with electric field gradients on a coarser k-mesh as a check (32 atoms, 128 k-points, spin-polarised): 2.9 min on 16 vCPUs (Intel Xeon).", "Together these used 2.0 vCPU-hours."]}}